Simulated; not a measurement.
{"material": "Pm-3m BaNbO₃(100) on Pa-3 CuS₂(100)", "family": "joints between two conductors", "design": {"substrate": "CuS2", "film": "BaNbO3", "fit": 1}, "method": "One abrupt interface between two stoichiometric slabs in vacuum, at 0 K, with the film strained to the substrate. Indices are on the axes of each space group's standard setting. Each crystal was relaxed beforehand in r²SCAN+rVV10 in VASP. The learned potential PET-MAD ranked its faces and endings, and with D3 chose the arrangement, and but for magnetic metals and some other magnets set the film's thinning and inner displacements and each slab's far face, which DFT holds as they are. r²SCAN+rVV10 in our DFT code (PAW, 480 eV, dipole correction) relaxed up to 6 Å on each side of the interface, and the same atoms of each slab alone, for up to three pairs of endings. The values are those of the pair with the highest work of separation less the cost of its two cuts, which is the potential's less what the bare slabs gain in DFT.", "check_against_measurements": {"summary": "The works were compared with published values for 30 pairs. The 6 pairs of solid elements, whose values rest on estimated surface energies, were 0.27 J/m² off (root mean square), but the 24 of a metal on a carbide, nitride or boride, mostly measured as liquid drops and then raised by 28% (the median by which the solid metals' calculated surface energies exceed their liquids' measured surface tensions), were 1.3 J/m² too high on average, and their differences hardly beat predicting none (1.15 against 1.26 J/m²). The work functions of 41 faces, nearly all of elements, were 0.31 eV off, and 0.11 eV too low on average. Works between other compounds, and the distance, are unchecked. About a fifth of the library was added after this comparison: most of its magnets, ordered alloys and semimetals, every crystal of over 24 atoms, and those with Pr, Nd or a noble gas.", "properties": {"work of separation": {"bar": "missed, with an error in a change of 1.18 J/m², against a bar of 0.45 and 1.44 for predicting no change", "least_change_taken_as_resolved": "1.45 J/m²"}, "contact potential": {"bar": "missed, with an error in a change of 0.41 eV, against a bar of 0.30 and 0.82 for predicting no change", "least_change_taken_as_resolved": "0.45 eV"}}}, "warnings": ["BaNbO₃ is taken to have no magnetic order, and so has no spin here, whether or not r²SCAN would give it a moment.", "Nothing tests how far the two crystals would react in time, or whether this interface could be grown. Other faces, endings or oxygen contents can give very different values."], "caution": "Some of these results are doubtful; see the notes after them.", "substrate": {"formula": "CuS2", "space_group": "Pa-3", "lattice_lengths_A": [5.761, 5.761, 5.761], "face": "(100)", "cells_in_the_ending": 1, "outer_planes_before_relaxing": "S₂, Cu₂ at 0.6 Å, S₂ at 1.2 Å, S₂ at 2.9 Å", "on_the_relaxed_bare_face": "each element's outermost atom lies at a depth of 0.0 Å for S and 0.7 Å for Cu", "bare_work_function_eV": 5.3}, "film": {"formula": "BaNbO3", "space_group": "Pm-3m", "lattice_lengths_A": [4.087, 4.087, 4.087], "face": "(100)", "cells_in_the_ending": 1, "outer_planes_before_relaxing": "BaO, NbO₂ at 2.0 Å", "on_the_relaxed_bare_face": "each element's outermost atom lies at a depth of 0.0 Å for Ba, 0.0 Å for O and 2.0 Å for Nb", "note": "The lattice lengths are the unstrained crystal's, and the bare levels the strained film's.", "bare_work_function_eV": 2.3}, "fit": "2 cells of BaNbO₃(100) on 1 of CuS₂(100), with [01-1] along [010], in 33.2 Å² and 54 atoms; the film is strained by −0.3% and −0.3% in the plane and +0.4% along its normal", "values": {"work_of_separation_J_per_m2": 1.74, "shortest_distance_across_A": 3.09, "contact_potential_eV": -3.0}, "standard_errors": {"contact_potential_eV": 0.02, "shortest_distance_across_A": 0.3}, "definitions": {"work_of_separation_J_per_m2": "The energy to part the interface into two relaxed slabs, with the film still strained.", "shortest_distance_across_A": "The shortest distance between an atom of the substrate and one of the film.", "contact_potential_eV": "The film's work function less the substrate's, on the bare faces that join.", "standard_errors": "Rough allowances for tied endings, a field in a slab, charge in r²SCAN's bands or a semimetal's gap on the k-mesh. They aren't statistical, and leave out the method's own error."}, "search": ["the learned potential PET-MAD, with D3's dispersion, relaxed 32 placings of 2 pairs of endings, and has a work of separation of 1.91 J/m² for this one", "CuS₂ ends, before relaxing and in one cell of its face, in S₂, Cu₂ at 0.6 Å, S₂ at 1.2 Å, S₂ at 2.9 Å", "BaNbO₃ ends, before relaxing and in one cell of its face, in BaO, NbO₂ at 2.0 Å"], "other_endings": ["in the same DFT with BaNbO₃ ending in NbO₂, BaO at 2.0 Å, which ranks 0.03 J/m² behind: contact potential −2.96 eV and work of separation 1.74 J/m², with a bare work function of 2.34 eV for BaNbO₃ and Nb–S nearest across (its joined cell's furthest atom, of Cu, moved 0.20 Å)", "another pair of endings ties with the first, in this ranking or in the potential's alone, so its values could have come first"], "bonding": "shortest distance across 3.09 Å (Ba–S, the film's atom first); contacts within 1.17 times their covalent radii and 0.7 Å of both atoms' shortest: Ba–S 21.1 per nm² at 3.09–3.55 Å, Ba–Cu 6.0 per nm² at 3.61–3.62 Å", "structure": {"cell_A": [[5.761, 0.0, 0.0], [0.0, 5.761, 0.0], [0.0, 0.0, 38.4]], "symbols": "S S Cu Cu S S S S Cu Cu S S S S Cu Cu S S S S Cu Cu S S Nb O O Ba O Nb O O Ba O Nb O O Ba O Nb O O Ba O Nb O O Ba O Nb O O Ba O", "substrate_atoms": 24, "positions_from_the_learned_potential_A": [[3.49, 3.61, 7.65], [5.15, 0.73, 7.65], [5.65, 2.95, 8.44], [2.98, 0.07, 8.44], [2.28, 2.37, 8.72], [0.6, 5.25, 8.72], [3.48, 5.16, 10.62], [5.16, 2.27, 10.62], [0.02, 5.76, 11.12], [2.85, 2.88, 11.12], [2.29, 0.59, 11.75], [0.59, 3.47, 11.75], [3.5, 3.46, 13.58], [5.17, 0.55, 13.56], [0.04, 2.82, 14.05], [2.84, 5.72, 13.93], [2.31, 2.2, 14.67], [0.63, 5.09, 14.66], [3.73, 4.83, 17.58], [5.19, 2.07, 16.65], [0.23, 5.59, 16.86], [2.89, 2.79, 16.81], [2.29, 0.57, 17.78], [0.73, 3.35, 17.62], [4.89, 4.72, 30.68], [0.57, 0.4, 30.75], [3.45, 0.4, 30.75], [4.89, 1.84, 28.78], [4.89, 4.72, 28.74], [4.89, 4.72, 26.67], [0.57, 0.4, 26.68], [3.45, 0.4, 26.68], [4.89, 1.83, 24.57], [4.89, 4.72, 24.66], [4.89, 4.71, 22.5], [0.59, 0.38, 22.65], [3.44, 0.38, 22.64], [4.75, 1.68, 19.72], [4.93, 4.78, 20.65], [2.01, 1.84, 30.68], [3.45, 3.28, 30.75], [0.57, 3.28, 30.75], [2.01, 4.72, 28.78], [2.01, 1.84, 28.74], [2.01, 1.84, 26.67], [3.45, 3.28, 26.68], [0.57, 3.28, 26.68], [2.01, 4.71, 24.6], [2.02, 1.84, 24.66], [2.0, 1.82, 22.5], [3.45, 3.29, 22.63], [0.58, 3.29, 22.64], [1.98, 4.63, 20.31], [2.04, 1.88, 20.65]], "relaxed_positions_A": [[3.49, 3.61, 7.65], [5.15, 0.73, 7.65], [5.65, 2.95, 8.44], [2.98, 0.07, 8.44], [2.28, 2.37, 8.72], [0.6, 5.25, 8.72], [3.48, 5.16, 10.62], [5.16, 2.27, 10.62], [0.02, 5.76, 11.12], [2.85, 2.88, 11.12], [2.29, 0.59, 11.75], [0.59, 3.47, 11.75], [3.49, 3.44, 13.53], [5.18, 0.53, 13.52], [0.03, 2.83, 14.03], [2.84, 5.73, 13.93], [2.31, 2.2, 14.66], [0.63, 5.09, 14.65], [3.71, 4.85, 17.58], [5.18, 2.09, 16.62], [0.16, 5.59, 16.87], [2.9, 2.77, 16.84], [2.25, 0.59, 17.78], [0.74, 3.38, 17.57], [4.91, 4.73, 30.68], [0.59, 0.41, 30.75], [3.47, 0.41, 30.75], [4.91, 1.85, 28.78], [4.91, 4.73, 28.74], [4.91, 4.73, 26.67], [0.59, 0.41, 26.68], [3.47, 0.41, 26.68], [4.91, 1.84, 24.57], [4.91, 4.74, 24.64], [4.9, 4.71, 22.5], [0.61, 0.4, 22.63], [3.45, 0.39, 22.61], [4.76, 1.7, 19.74], [4.96, 4.76, 20.65], [2.03, 1.85, 30.68], [3.47, 3.29, 30.75], [0.59, 3.29, 30.75], [2.03, 4.73, 28.78], [2.03, 1.85, 28.74], [2.03, 1.85, 26.67], [3.47, 3.29, 26.68], [0.59, 3.29, 26.68], [2.03, 4.72, 24.6], [2.04, 1.85, 24.64], [2.02, 1.83, 22.51], [3.47, 3.3, 22.63], [0.59, 3.29, 22.64], [1.99, 4.65, 20.36], [2.05, 1.92, 20.66]], "largest_force_eV_per_A": 0.043}, "notes_on_the_results": {"warnings": ["The joined cell has rearranged, moving an atom of S in CuS₂ by 1.3 Å, and another search could end elsewhere."]}, "run_times": ["structure search with the learned potential PET-MAD and D3 (54 atoms): 176 s on 16 vCPUs (AMD EPYC).", "r²SCAN+rVV10 relaxation of a slab in our DFT code, 2 runs (24 to 54 atoms): 24 to 146 s each on 16 vCPUs (AMD EPYC).", "r²SCAN+rVV10 single point of a slab in our DFT code, 2 runs (24 to 54 atoms): 19 to 57 s each on 16 vCPUs (AMD EPYC).", "r²SCAN+rVV10 relaxation of a slab in our DFT code, 3 runs (30 to 54 atoms): 113 to 491 s each on 16 vCPUs (AMD EPYC, Intel Xeon).", "r²SCAN+rVV10 single point of a slab in our DFT code, 3 runs (30 to 54 atoms): 43 to 177 s each on 16 vCPUs (AMD EPYC)."]}